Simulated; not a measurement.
{"formula": "YTaO4", "space_group": "P2/c", "property": "the band gap in LAK, TASK, mTASK or HLE17, semilocal stand-ins for a hybrid", "method": {"name": "a meta-GGA made for gaps, starting from the crystal as relaxed in r²SCAN", "program": "VASP 6.6.1", "settings": {"functional": "mTASK"}, "run_in": "mTASK", "in_general": "Each meta-GGA is self-consistent on the ground state's structure and magnetic order, without spin–orbit coupling. Against measured gaps, our mean signed errors for s–p semiconductors and for insulators over 4.5 eV were: TASK +0.1 and −0.5 eV, mTASK +0.4 and +0.5, LAK −0.2 and −2.4, HLE17 −0.3 and −1.7, and r²SCAN −0.6 and −2.5. All were low for oxides with empty d shells, and TASK averaged −0.7 in oxides and fluorides. VASP gives the levels, and our own scripts find the band edges. Any check in GPAW calls Libxc through a wrapper of our own for LAK and HLE17, and makes some of its PAW files afresh."}, "values": {"band_gap_in_mTASK_in_eV": 5.46, "excess_of_the_least_direct_gap_over_the_band_gap_in_mTASK_in_eV": 0.32}, "structure": {"cell": {"a": 5.115, "b": 5.459, "c": 5.305, "beta": 96.46}, "sites": [["Y", "2e", 0, 0.234, 0.25], ["Ta", "2f", 0.5, 0.6947, 0.25], ["O", "4g", 0.2512, 0.0841, 0.5994], ["O", "4g", 0.2683, 0.4367, 0.9925]], "relaxed_in": "r²SCAN", "starting_structure": "a measured one from the Crystallography Open Database"}, "notes_on_the_results": {"notes": ["Band gap in mTASK, by VASP, on the structure that r²SCAN gave: 5.46 eV, indirect, from Γ to a point near k = (0.35, 0.5, 0.35). The least direct gap is 5.78 eV, at Γ. Here k is in the reciprocal axes of the conventional cell.", "Band gap in r²SCAN itself, by our DFT code in the ground state: 4.59 eV, indirect, from Γ to a point near k = (0.34, 0.5, 0.36)."]}, "run_times": {"this_calculation": ["VASP, mTASK ground state and band-edge search (12 atoms, 72 k-points): 4.2 min on 16 vCPUs (AMD EPYC)."]}}